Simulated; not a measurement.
{"formula": "Ti6CoIr5", "space_group": "Cmmm", "property": "plasma frequency and Fermi velocity", "method": {"name": "r²SCAN", "program": "The DFT code and BoltzTraP2 26.3.1", "known_error": "In our tests on 28 metals, its plasma frequencies missed the measured ones by 13% in the median and were mostly too high, most of all in the magnets Fe and FeSn, at 1.7 and 2.6 times the measured."}, "notes": ["The sums over the Fermi surface are at 300 K, without spin–orbit coupling. The plasma frequency is Drude's, unscreened. All electrons are taken to have one mean free path λ, which isn't calculated. Correlations that make electrons heavier are left out.", "These are the figures of the magnetic order that is given, and can change much with that order.", "The remaining notes are on the crystal's structure and ground state.", "r²SCAN puts the magnetic metals Cr, Fe and Co too low in energy beside many of their compounds, so one that has been made can seem unstable, most of all where that element is among its competing phases.", "r²SCAN can give a metal moments that are too large, or that the real one lacks, and can choose the wrong order."], "caution": "Some of these results are doubtful; see the notes after them.", "structure": {"cell": {"a": 4.193, "b": 12.583, "c": 6.669}, "sites": [["Ti", "4k", 0, 0, 0.2424], ["Ti", "8n", 0, 0.3345, 0.2473], ["Co", "2b", 0.5, 0, 0], ["Ir", "2c", 0.5, 0, 0.5], ["Ir", "4i", 0, 0.1652, 0], ["Ir", "4j", 0, 0.1676, 0.5]], "relaxed_in": "r²SCAN", "starting_structure": "a calculated one from the Alexandria database"}, "values": {"plasma_frequency_eV": 3.94, "rms_fermi_velocity_1e5_m_per_s": 3.32, "resistivity_times_mean_free_path_1e-16_ohm_m2": 12.1, "lowest_plasma_frequency_eV": 3.62, "highest_plasma_frequency_eV": 4.43, "resistivity_times_mean_free_path_along_best_axis_1e-16_ohm_m2": 10.4, "resistivity_times_mean_free_path_along_worst_axis_1e-16_ohm_m2": 14.0}, "ground_state": {"method": "r²SCAN", "program": "dft", "energy_above_hull_meV_per_atom": 29, "magnetic_order": "antiferromagnetic"}, "notes_on_the_results": {"notes": ["The plasma frequency is 4.43 eV along c, 3.73 along a and 3.62 along b, with a root mean square of 3.94. On their own k-mesh, these sums have 0.79 states per eV and atom at the Fermi level.", "The resistivity times λ is 10.4 × 10⁻¹⁶ Ω m² along c, 12.4 along a and 14.0 along b, with a harmonic mean of 12.1.", "These figures aren't quite converged: between the two densest k-meshes that were used, the lowest, the middle and the highest plasma frequency differ by 0.05, 0.04 and 0.26 eV, and their root mean square by 3%.", "A check of the slopes at some points suggests that the interpolation makes the plasma frequency about 4% too low."]}, "run_times": {"this_property": ["r²SCAN single point with band energies, 102 runs (24 atoms, 288 k-points, spin-polarised): from 88 s (bands at 54 k-points) to 6.6 min (bands at 270 k-points) on 16 vCPUs, summing to 4.7 h.", "BoltzTraP2, band interpolation and Boltzmann transport, 5 runs (24 atoms, 36 bands): from 9 s (54 irreducible k-points) to 48 s (1,930 irreducible k-points) on 4 vCPUs (AMD EPYC), summing to 96 s.", "BoltzTraP2, band interpolation and Boltzmann transport, 2 runs (24 atoms, 36 bands): 2.9 min (5,280 irreducible k-points) and 17 min (14,816 irreducible k-points) on 32 vCPUs (AMD EPYC).", "Together these used 87 vCPU-hours."]}}